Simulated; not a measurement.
{"formula": "Na3Y(PO4)2", "space_group": "C2/m", "property": "effective masses", "method": {"name": "r²SCAN without spin–orbit coupling or phonons, as the bare bands' conductivity masses, averaged over each edge's carriers at 300 K", "program": "The DFT code and BoltzTraP2 26.3.1", "known_error": "We have no test on bands as narrow as its holes', whose masses depend strongly on the functional, and whose real carriers often hop as small polarons, while in our tests the electrons' masses of 12 semiconductors were 8% off HSE06's."}, "notes": ["A carrier's mass is the harmonic mean over directions.", "The distance to the next band is the least at one k-point, among the states within 0.1 eV of the edge.", "Values are capped at 50 mₑ. A heavier mass is only rough, and the interpolation's noise can make it far too light.", "Coordinates of k are in the reciprocal axes of the conventional cell.", "The remaining notes are on the crystal's structure and ground state.", "The gap in r²SCAN is typically 20 to 30% too narrow, by our tests."], "caution": "The crystal's structure or ground state is in some doubt; see the notes after the results.", "structure": {"cell": {"a": 8.83, "b": 5.599, "c": 7.027, "beta": 90.32}, "sites": [["Na", "2a", 0, 0, 0], ["Na", "4i", 0.3153, 0, 0.2088], ["Y", "2c", 0, 0, 0.5], ["P", "4i", 0.3472, 0, 0.7267], ["O", "4i", 0.2536, 0, 0.5411], ["O", "4i", 0.2433, 0, 0.8973], ["O", "8j", 0.0476, 0.2759, 0.2699]], "relaxed_in": "r²SCAN", "starting_structure": "a calculated one, made by putting other elements into a structure from the Materials Project or the Crystallography Open Database and relaxing it with the learned potential PET-OMat"}, "values": {"electron_mass_mₑ": 0.52, "electron_masses_by_direction_mₑ": {"at 9° from [10−1]": 0.49, "at 4° from [101]": 0.53, "along b": 0.55}, "electron_density_of_states_mass_mₑ": 0.51, "effective_density_of_conduction_states_at_300_K_per_cm3": 9.2e+18, "conduction_bottom_at": "Γ", "distance_to_the_next_conduction_band_eV": 0.68, "hole_mass_mₑ": 4.3, "hole_masses_by_direction_mₑ": {"along b": 2.2, "along c": 4.1, "along a": "over 50"}, "hole_density_of_states_mass_mₑ": 8.7, "effective_density_of_valence_states_at_300_K_per_cm3": 6.5e+20, "valence_top_at": "zone-boundary point k = (1, 0, 0)", "distance_to_the_next_valence_band_eV": 0.04}, "ground_state": {"method": "r²SCAN", "program": "dft", "energy_above_hull_meV_per_atom": 11, "magnetic_order": "none"}, "notes_on_the_results": {"notes": ["The valence band comes within 0.02 eV of its top at Γ too.", "Holes, whose edge lies at the zone-boundary point k = (1, 0, 0): 2.25 mₑ along b, 4.11 along c and 120 along a, with a harmonic mean of 4.31. Their band comes within 0.02 eV of that edge at Γ, where the gap counts as direct. Their density-of-states mass, with all bands and valleys, is 8.72 mₑ. At the edge's own wavevector, the next band lies 0.23 eV lower. Among the states within 0.1 eV of the edge, that vertical distance falls to about 0.04 eV.", "The remaining notes are on the crystal's structure and ground state.", "The crystal lies 11 meV per atom above another structure of this formula, one built by analogy with a form of K₃HoP₂O₈, in space group P-1."]}, "run_times": {"this_property": ["r²SCAN single point with band energies, 5 runs (14 atoms, 48 k-points): from 8 s (bands at 209 k-points) to 14 s (bands at 320 k-points) on 16 vCPUs (Intel Xeon), summing to 52 s.", "r²SCAN single point with band energies (14 atoms, 48 k-points, bands at 1 k-point): 10 s on 4 vCPUs (Intel Xeon).", "BoltzTraP2, band interpolation and Boltzmann transport (14 atoms, 5 bands, 546 irreducible k-points): 8 s on 4 vCPUs (AMD EPYC).", "Together these used 15 vCPU-minutes."]}}